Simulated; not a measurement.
{"formula": "AgFeO2", "space_group": "P6_3/mmc", "property": "effective masses", "method": {"name": "r²SCAN+U without spin–orbit coupling or phonons, as the bare bands' conductivity masses, averaged over each edge's carriers at 300 K", "program": "The DFT code and BoltzTraP2 26.3.1"}, "notes": ["A carrier's mass is the harmonic mean over directions.", "The distance to the next band is the least at one k-point, among the states within 0.1 eV of the edge.", "The masses are averaged over magnetic domains.", "The moments are held in their order, which a real crystal may have lost at 300 K. Another order, even of nearly the same energy, can halve or double a heavy mass.", "The magnetic cell is 4 times as large as the crystal's primitive cell. That folds the bands, so the next band can be the same one, brought from another wavevector.", "These masses can depend strongly on the U, and with the same U two codes differed by a quarter in one of our tests. Real carriers in such a crystal may hop as small polarons, which are left out.", "The remaining notes are on the crystal's structure and ground state.", "In our tests on oxides, the gap in r²SCAN with a U missed measured ones by 0.5 eV on average, and was about as often too wide as too narrow.", "r²SCAN+U can choose the wrong magnetic order, or give one to a crystal that really has none."], "caution": "Some of these results are doubtful; see the notes after them.", "values": {"electron_mass_mₑ": 1.1, "electron_masses_by_direction_mₑ": {"in the ab plane": 2.2, "along c": 0.58}, "electron_density_of_states_mass_mₑ": 1.3, "effective_density_of_conduction_states_at_300_K_per_cm3": 3.5e+19, "distance_to_the_next_conduction_band_of_its_spin_eV": 0.01, "hole_mass_mₑ": 4.1, "hole_masses_by_direction_mₑ": {"in the ab plane": 4.2, "along c": 3.8}, "hole_density_of_states_mass_mₑ": 11, "effective_density_of_valence_states_at_300_K_per_cm3": 9.6e+20, "distance_to_the_next_valence_band_of_its_spin_eV": 0.0}, "structure": {"cell": {"a": 3.043, "c": 12.448}, "sites": [["Ag", "2c", "1/3", "2/3", 0.25], ["Fe", "2a", 0, 0, 0], ["O", "4f", "1/3", "2/3", 0.0823]], "relaxed_in": "r²SCAN+U (U = 2.5 eV on Fe)", "starting_structure": "a calculated one from the Materials Project"}, "ground_state": {"method": "r²SCAN+U", "program": "dft", "energy_above_hull_meV_per_atom": 0, "magnetic_order": "antiferromagnetic"}, "notes_on_the_results": {"notes": ["The remaining notes are on the crystal's structure and ground state.", "In its magnetic order, a distortion strains the crystal by up to 0.2%, which is averaged out in the structure that is given."], "on_the_method": {"known_error": "We have no test on magnets or on bands as narrow as its holes', whose masses depend strongly on the functional and the U, and whose real carriers often hop as small polarons."}}, "run_times": {"this_property": ["r²SCAN+U single point with band energies, 11 runs (32 atoms, 108 k-points, spin-polarised): from 23 s (bands at 1 k-point) to 2.8 min (bands at 127 k-points) on 16 vCPUs, summing to 14 min.", "BoltzTraP2, band interpolation and Boltzmann transport (32 atoms, 32 bands, 714 irreducible k-points): 22 s on 4 vCPUs (Intel Xeon).", "Together these used 3.9 vCPU-hours."]}}